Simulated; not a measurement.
{"formula": "PdSe6Br2", "space_group": "P-1", "property": "band gap", "method": {"name": "HSE06, without phonons or spin–orbit coupling, but for the values that name the coupling", "program": "dft", "known_error": "In our tests on nine compounds of Pd, Pt or Ir without moments, none an oxide, fluoride or chloride, HSE06 missed the measured gap by 0.3 eV on average, either way."}, "notes": ["Coordinates of k are in the reciprocal axes of the conventional cell."], "values": {"band_gap_eV": 1.62, "gap_type": "direct", "valence_top_at": "zone-boundary point k = (0.5, 0.5, 0.5)", "conduction_bottom_at": "zone-boundary point k = (0.5, 0.5, 0.5)", "least_direct_gap_eV": 1.62, "band_gap_with_spin_orbit_eV": 1.6}, "structure": {"cell": {"a": 4.367, "b": 7.592, "c": 8.025, "alpha": 66.25, "beta": 87.29, "gamma": 80.66}, "sites": [["Pd", "1a", 0, 0, 0], ["Se", "2i", 0.065, 0.5177, 0.7607], ["Se", "2i", 0.156, 0.73, 0.2859], ["Se", "2i", 0.1749, 0.2142, 0.4879], ["Br", "2i", 0.4026, 0.831, 0.8674]], "relaxed_in": "r²SCAN+rVV10", "starting_structure": "a calculated one from the Materials Project"}, "ground_state": {"method": "r²SCAN+rVV10", "program": "dft", "energy_above_hull_meV_per_atom": 4, "band_gap_eV": 0.94, "magnetic_order": "none"}, "notes_on_the_results": {"notes": ["The gap with spin–orbit coupling is HSE06's, less the 0.02 eV that the coupling takes from the gap in r²SCAN on this structure."]}, "run_times": {"this_property": ["HSE06 single point with band energies (9 atoms, 72 k-points, bands at 6 k-points): 36 s on 16 vCPUs (AMD EPYC).", "r²SCAN single point (9 atoms, 48 k-points): 9 s on 4 vCPUs (AMD EPYC).", "r²SCAN single point (9 atoms, 180 k-points): 11 s on 16 vCPUs (AMD EPYC).", "r²SCAN single point with band energies, 3 runs (9 atoms, 96 k-points): from 11 s (bands at 53 k-points) to 15 s (bands at 288 k-points) on 16 vCPUs (AMD EPYC), summing to 37 s.", "r²SCAN+SOC single point with band energies (9 atoms, 72 k-points, with a search for the band edges over many further k-points): 20 s on 16 vCPUs (AMD EPYC).", "Together these used 28 vCPU-minutes.", "Of these, the runs added for a study of the band edges with spin–orbit coupling (methods run: r²SCAN, r²SCAN+SOC) used 19 vCPU-minutes.", "A calculation may also rest on runs that weren't added for it."]}}